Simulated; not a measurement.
{"formula": "AgNpO4", "space_group": "P2_1/c", "property": "spin–orbit splittings at the band edges", "method": {"name": "r²SCAN with spin–orbit coupling", "program": "dft", "known_error": "In our tests on 11 semiconductors with no atom heavier than tellurium, r²SCAN's split-off energies were typically 5% under the measured ones (in Carrier and Wei, arXiv:cond-mat/0403409), while its gaps are usually too narrow, and its spin splittings have had only one test against measurement (Sakano et al., arXiv:1205.3005)."}, "notes": ["The bands, and so the gap, were made self-consistent with spin–orbit coupling, with no atom moved.", "The crystal has an inversion, which with time reversal keeps every level twofold, so no band's spins are split.", "Coordinates of k are in the reciprocal axes of the conventional cell.", "The remaining notes are on the crystal's structure and ground state.", "Where empty 5f levels set the gap, that in r²SCAN can be far narrower than a hybrid functional's, and we haven't tested it against measurement.", "With spin–orbit coupling a gap in r²SCAN is usually too narrow, so it needn't be nearer the real one than the gap without."], "values": {"r²SCAN_gap_without_the_coupling_eV": 0.52, "r²SCAN_gap_with_the_coupling_eV": 0.36, "valence_top_at": "near k = (0.32, 0, −0.59)", "conduction_bottom_at": "zone-boundary point k = (0.5, 0.5, −0.5)", "valence_spin_splitting_meV": 0, "valence_spin_splitting_coefficient_α_eV_Å": 0, "conduction_spin_splitting_meV": 0, "conduction_spin_splitting_coefficient_α_eV_Å": 0}, "structure": {"cell": {"a": 5.855, "b": 5.349, "c": 6.024, "beta": 108.16}, "sites": [["Ag", "2a", 0, 0, 0], ["Np", "2d", 0.5, 0, 0.5], ["O", "4e", 0.209, 0.1603, 0.4342], ["O", "4e", 0.3695, 0.6977, 0.7081]], "relaxed_in": "r²SCAN", "starting_structure": "a calculated one from the Alexandria database"}, "ground_state": {"method": "r²SCAN", "program": "dft", "energy_above_hull_meV_per_atom": 29, "magnetic_order": "none"}, "notes_on_the_results": {"notes": ["Without the coupling, neither edge is a threefold level that lies clear of the other bands, so no split-off energy is given."]}, "run_times": {"this_property": ["r²SCAN+SOC single point with band energies (12 atoms, 90 k-points, with a search for the band edges over many further k-points): 3.3 min on 16 vCPUs (AMD EPYC)."]}}